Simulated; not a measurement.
{"formula": "ReB4", "space_group": "P6_3/mmc", "property": "relaxed structure and ground state", "method": {"name": "RPBE", "program": "dft", "in_general": "The crystal is relaxed with density functional theory in a plane-wave PAW code, using RPBE, a GGA functional, with spin. DFT starts from a learned potential's guess (PET-MAD or PET-OMat) where that lies near the starting structure, and from the starting structure too where the guess goes far. A few collinear magnetic orders are tried wherever a moment survives, and the relaxation keeps the starting symmetry unless such an order lowers it. All this is at 0 K, for perfectly ordered crystals, without zero-point energy, spin–orbit coupling, a Hubbard U or long-range dispersion forces."}, "values": {"volume_Å3_per_atom": 8.19, "density_g_per_cm3": 9.3, "formation_energy_eV_per_atom": -0.182, "band_gap_eV": 0.0, "magnetic_order": "none"}, "structure": {"cell": {"a": 2.951, "c": 10.866}, "sites": [["Re", "2c", "1/3", "2/3", 0.25], ["B", "4f", "1/3", "2/3", 0.042], ["B", "4f", "1/3", "2/3", 0.6154]], "relaxed_in": "RPBE", "starting_structure": "a guess, made by putting its elements into the structure of WB4 from the Open Quantum Materials Database", "before_relaxation": {"space_group": "P6_3/mmc", "cell": {"a": 2.951, "c": 10.999}, "sites": [["Re", "2c", "1/3", "2/3", 0.25], ["B", "4f", "1/3", "2/3", 0.0454], ["B", "4f", "1/3", "2/3", 0.6109]]}}, "notes_on_the_results": {"notes": ["Relaxed ReB₄: space group P6_3/mmc, 10 atoms in the primitive cell, 8.19 Å³ per atom, 9.30 g/cm³", "Neighbours: Re has 8 B (6 at 2.25 and 2 at 2.26 Å) and 6 Re at 2.95 Å. B1 has 7 B (1 at 1.71, 3 at 1.88 and 3 at 1.93 Å) and 1 Re at 2.26 Å. B2 has 4 B (1 at 1.71 and 3 at 1.88 Å) and 3 Re at 2.25 Å.", "Formation energy: −0.182 eV per atom, from hcp Re (space group P6_3/mmc) and α-rhombohedral B (space group R-3m).", "Magnetism: no moments survive from a start with parallel spins.", "Band gap (RPBE): none, so it is a metal. The density of states at the Fermi level, averaged over about 0.1 eV, is 0.20 per eV per atom."]}, "run_times": {"this_calculation": ["The learned potential PET-MAD, first guess at the structure, which DFT may not use (10 atoms): 10 s on 4 vCPUs (AMD EPYC).", "RPBE single point, 4 runs (10 atoms): from 4 s (192 k-points, spin-polarised) to 6 s (1,445 k-points) on 4 vCPUs (AMD EPYC), summing to 19 s.", "RPBE relaxation (10 atoms, 676 k-points, 6 steps): 7 s on 4 vCPUs (AMD EPYC).", "RPBE relaxation (10 atoms, 1,445 k-points, 5 steps): 4 s on 16 vCPUs (AMD EPYC).", "RPBE single point with band energies (10 atoms, 676 k-points, bands at 216 k-points): 9 s on 4 vCPUs (AMD EPYC).", "Together these used 4.1 vCPU-minutes."]}}